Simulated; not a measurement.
{"property": "capture of carriers at a defect's level", "host": "α-Al₂O₃", "formula": "Al2O3", "space_group": "R-3c", "defect": "Mg on a site of Al next to an interstitial Cu", "symbol": "Mg_Al–Cu_i", "level": "(0/-1)", "method": "Every value is calculated by DFT, and not measured, in our plane-wave PAW DFT code. Each is under its method's name: the screened hybrid HSE06; DD-r²SCAN, which is r²SCAN with a share of 1/ε∞ = 0.322 of unscreened exact exchange; the middle-range hybrid HISS; or plain r²SCAN, whose gap is too narrow. The cell has 190 sites, on r²SCAN's lattice, with one mean-value k-point and smooth cutoffs centred on 510 eV (HSE06 and HISS) and 540 eV (DD-r²SCAN and r²SCAN). Each charge's start came from a search of many sites, shapes and spins in r²SCAN and HSE06, on an earlier build. HSE06 relaxed those starts. To find two states that a downhill path joins, one charge's structure is then given the other charge and relaxed. Each method relaxed both states at those spins, and followed each along the line through the minima, with closed shells kept unpolarised. Lower electronic states were searched for at both minima's structures, and not at the other points. The points take a looser SCF tolerance than the default, which moved a test's energy by under 0.2 meV. Where the carrier leaves its orbital on the defect, the difference of the two curves is extended as a straight line. Levels have Kumagai and Oba's correction (Phys. Rev. B 89, 195205), and count from that method's own band edges. The ions beyond the cell are added, as a second vibration that a point charge displaces, to the relaxation energies, Huang–Rhys factors, light, barriers and cross-sections. Cross-sections follow Alkauskas, Yan and Van de Walle (Phys. Rev. B 90, 075202), on each method's anharmonic curves. All take HSE06's electron–phonon coupling with the bands within 26 meV of the edge, uncorrected for the cell's charge, and a point charge's Sommerfeld factor at HSE06's harmonic mean mass. That analysis is by our own code. There is no spin–orbit coupling, dispersion term, vibrational entropy or narrowing of the gap by vibrations.", "lab_check": {"result": "This kind missed most of the marks that were set before it was compared with measurements. Only its levels passed. The figures are HSE06's, mostly for Si, Ge and GaN, and no gate oxide or silicon nitride was checked.", "levels": "Passed in HSE06 and DD-r²SCAN, and missed in the other two. 55 of 57 were found, and missed by 0.13 eV on average (10% of the gap), and by up to 0.67. DD-r²SCAN's missed by 0.13, HISS's by 0.18 and r²SCAN's by 0.28. Differences within a host missed by 0.14 eV, which is 90% of their mean size, though those over 0.2 eV had the right sign in 93% of pairs. The only three in oxides (Ga₂O₃ and ZnO) were all about 0.4 eV too shallow (34 to 71% of their depth). HSE06's gaps of GaN and AlN are 8% too narrow, and the other hybrids' 5 to 16% too wide. Oxides' gaps may be further off.", "relaxation_energies": "Missed. 20 were too large by 0.17 eV on average (53% of the measured mean), as an offset and not a factor, and the other hybrids' were larger still. In GaN about 0.07 eV of that comes from how the measured ones are defined. Changes within a host were good to 28%, and those over 0.1 eV had the right sign in 96% of pairs. Ten phonon energies were 37% too low, largely as they leave out the ions beyond the cell.", "light": "Missed. All 16 energies were too low, by 0.45 eV on average (17%; DD-r²SCAN's missed by 12% and HISS's by 11%) and by up to 1.3 in ZnO, though changes over 0.2 eV within a host all had the right sign. Ten widths in GaN were within 11% on average, but their order was unreliable.", "cross_sections": "Missed badly. 30 of 44 got a value. The 16 that release under three times their relaxation energy were off by a median factor of 10, and by up to 10⁵. The other 14 were off by a median factor of about 6,000, and by up to 10¹⁰ or more, nearly all too low, as were all 7 at attractive centres.", "barriers": "Missed. The cross-sections' own had a value for only 11, which missed by 0.02 eV on average, or as much as their size. Of the 16 classical barriers on the curves, 8 were under 0.1 eV, and the rest were 0.12 to 2.3 eV. So a high barrier or a small cross-section here doesn't show that the real capture is slow."}, "known_error": "A random sample, of 69 levels of 25 defects, was repeated in HSE06 in a cell about twice as large, at one k-point. In gaps over 2 eV the levels moved by 0.3% of the gap on average, the relaxation energies by 1.5% of their mean and the barriers by 5% of theirs. In narrower gaps those were 1.3%, 7% and 27%, the last mostly in a few cases. Cross-sections typically moved under twofold, but at worst by over 10⁵ (in Ge). By the later, fuller set of those repeats, about one in nine distances between the minima, and one in seven Huang–Rhys factors, moved by 10% or more. Searching 26 crossings in all coordinates changed their barriers by about 20% of their mean, and lowered 5 by over 0.1 eV. In a small cell, VASP's HSE06 repeated 172 sums of the two relaxation energies to 0.3% of their mean in the wider gaps, and to 0.5% in the narrower. In one more it ended in another electronic state, and was 55% higher. A barrier that rests on an extended curve is rough. Searching 61 defects again, with three times the random moves, found a lower state at 7 of their 183 stable charges (4%).", "definitions": "Q is the mass-weighted distance along the straight line from the higher charge's minimum (x = 0) to the lower's (x = 1). A charge's relaxation energy is its energy at the other's structure above its own minimum. Its phonon energy is from the cell's curvature along Q about that minimum, and its Huang–Rhys factor counts the phonons in its relaxation. A barrier on the curves is the least classical energy at which the two states meet, with the carrier at its band's edge. Tunnelling or a crossing off the line can make a real activation energy far lower, and a repulsive centre's field adds to it. Marcus's is (released − λ)²/4λ, for the mean relaxation energy λ, where the two are within twofold. A capture is inverted if it releases more than the final charge's relaxation energy. Light's energies are vertical ones, between the level and that band's edge. They're given where they lie in the gap and both charges keep the carrier on the defect, and don't show that it glows. A width is at half height, for a Gaussian. It takes one vibration along the line for all those in the cell, and so is narrower than they would give wherever soft and stiff ones both take part. A cross-section is for direct capture by many phonons alone, into one final structure, and is the coefficient over √(3kT/m), with the density-of-states mass. It leaves out capture through excited or hydrogen-like states, other vibrations, Auger capture and light, so a real one can be far larger. The carrier is taken to be in its band, though many oxides trap holes by themselves. A host's atom between the sites, with an empty site beside it, has sometimes just swung aside by about 1 Å, with its bonds whole. A small v is a vacancy.", "notes_with_values_in_HSE06_unless_they_name_another_method": ["Some of these results are doubtful; see the notes after them."], "band_gap_eV": {"HSE06": 8.11, "DD-r²SCAN": 10.15, "HISS": 9.45, "r²SCAN": 7.15}, "level_above_valence_band_eV": {"HSE06": 8.12, "DD-r²SCAN": 9.32, "HISS": 8.96, "r²SCAN": 7.23}, "distance_between_the_minima_u½Å": {"HSE06": 3.36, "DD-r²SCAN": 2.78, "HISS": 2.76, "r²SCAN": 4.15}, "longest_move_of_an_atom_Å": {"HSE06": 0.36, "DD-r²SCAN": 0.29, "HISS": 0.29, "r²SCAN": 0.41}, "part_of_each_relaxation_energy_from_ions_beyond_the_cell_eV": 0.39, "states": [{"charge": 0, "net_spin_μB": 0, "structure_in_HSE06": "One Mg lies on a 6-fold site of Al, with 6 O at 1.94 to 2.09 Å, 1 Cu at 2.15 Å and 1 Al at 2.48 Å. One Cu lies between the sites, with 6 O at 2.07 to 2.08 Å, 1 Mg at 2.15 Å and 1 Al at 2.19 Å. Those two atoms are 2.15 Å apart.", "relaxation_energy_eV": {"HSE06": 2.03, "DD-r²SCAN": 2.23, "HISS": 2.26, "r²SCAN": 1.99}, "phonon_energy_meV": {"HSE06": 39, "DD-r²SCAN": 48, "HISS": 49, "r²SCAN": 32}, "Huang_Rhys_factor": {"HSE06": 46.0, "DD-r²SCAN": 42.0, "HISS": 42.0, "r²SCAN": 54.0}}, {"charge": -1, "net_spin_μB": 1, "structure_in_HSE06": "One Mg lies on a 6-fold site of Al, with 6 O at 1.97 to 2.07 Å, 1 Cu at 2.23 Å and 1 Al at 2.51 Å. One Cu lies between the sites, with 6 O at 2.05 to 2.35 Å, 3 Al at 2.12 to 2.63 Å and 1 Mg at 2.23 Å. Those two atoms are 2.23 Å apart. Of the host's other atoms, these have drawn apart: Al–O from 1.86 to 2.45 Å.", "relaxation_is_a_rough_one_from_an_extended_curve_in": "HSE06, DD-r²SCAN, HISS and r²SCAN", "relaxation_energy_eV": {"HSE06": 1.85, "DD-r²SCAN": 2.15, "HISS": 2.2, "r²SCAN": 1.74}, "phonon_energy_meV": {"HSE06": 34, "DD-r²SCAN": 48, "HISS": 48, "r²SCAN": 27}, "Huang_Rhys_factor": {"HSE06": 46.0, "DD-r²SCAN": 40.0, "HISS": 41.0, "r²SCAN": 53.0}}], "electron_capture": {"reaction": "Mg_Al–Cu_i(0) + e⁻ → Mg_Al–Cu_i(-1)", "centre": "neutral", "energy_released_eV": {"HSE06": -0.01, "DD-r²SCAN": 0.83, "HISS": 0.49, "r²SCAN": -0.08}, "barrier_rests_on_an_extended_curve_in": "HSE06, DD-r²SCAN, HISS and r²SCAN", "Marcus's_barrier_eV": {"HSE06": 0.49, "DD-r²SCAN": 0.21, "HISS": 0.34, "r²SCAN": 0.51}, "absorbed_light_that_frees_the_carrier_eV": {"HSE06": 2.02, "DD-r²SCAN": 3.06, "HISS": 2.74, "r²SCAN": 1.91}, "direct_multiphonon_cross_section_at_300_K_cm²": {"HSE06": 4.8e-21, "r²SCAN": 2.9e-21}, "in_HSE06": {"coupling_eV_per_u½Å": 0.25, "coupling_taken_at": "Mg_Al–Cu_i(-1)", "Sommerfeld_factor_at_300_K": 1.0, "coefficient_at_300_K_cm³_per_s": 9.1e-14, "cross_section_cm²": {"150 K": "under 1e-24", "450 K": 7e-19}, "its_activation_energy_near_300_K_eV": 0.37}}, "hole_capture": {"reaction": "Mg_Al–Cu_i(-1) + h⁺ → Mg_Al–Cu_i(0)", "centre": "attractive", "energy_released_eV": {"HSE06": 8.12, "DD-r²SCAN": 9.32, "HISS": 8.96, "r²SCAN": 7.23}, "barrier_on_the_curves_eV": {"HSE06": "over 2.5", "DD-r²SCAN": "over 2.5", "HISS": "over 2.5", "r²SCAN": "over 2.5"}, "Marcus's_barrier_eV": {"HSE06": "over 2.5", "DD-r²SCAN": "over 2.5", "HISS": "over 2.5", "r²SCAN": "over 2.5"}, "emitted_light_eV": {"HSE06": 6.1, "DD-r²SCAN": 7.09, "HISS": 6.7, "r²SCAN": 5.24}, "its_width_at_0_K_eV": {"HSE06": 0.72, "DD-r²SCAN": 0.79, "HISS": 0.8, "r²SCAN": 0.68}, "doubts_on_the_cross_section": "In HSE06 the capture releases over three times its relaxation energy, where one vibration gives far too little, and other routes usually take over. An attractive centre often captures much faster through its hydrogen-like states.", "direct_multiphonon_cross_section_at_300_K_cm²": {"HSE06": "under 1e-24", "r²SCAN": "under 1e-24"}, "in_HSE06": {"coupling_eV_per_u½Å": 0.029, "coupling_taken_at": "Mg_Al–Cu_i(-1)", "Sommerfeld_factor_at_300_K": 15.0}}, "agreement_between_methods": {"the_level_lies": {"outside the gap": "HSE06 and r²SCAN", "in the gap's upper half": "DD-r²SCAN and HISS"}, "the_lower_barrier_on_the_curves_is": {"the electron's": "HSE06, DD-r²SCAN, HISS and r²SCAN"}, "the_electron's_capture_is": {"not inverted": "HSE06, DD-r²SCAN, HISS and r²SCAN"}, "the_hole's_capture_is": {"inverted": "HSE06, DD-r²SCAN, HISS and r²SCAN"}, "range_of_λ_among_the_hybrids_as_percent_of_its_mean": 14}, "atoms_in_HSE06": {"orbital_that_takes_the_carrier": "By Löwdin's projections at x = 0.75 and one k-point, which can make like atoms differ, it has 32% on Al1 (mostly s), 16% on Cu1 (mostly s), 10% on O7 (mostly p), 8% on O9 (mostly p) and 8% on O8 (mostly p), and 4% on the half of the atoms that is furthest from the defect.", "bonds_and_near_distances_that_change_most_Å_from_0_to_-1": ["Al1–O7 1.986 → 2.453", "O6–Cu1 2.074 → 2.352", "O9–Cu1 2.078 → 2.317", "O8–Cu1 2.077 → 2.300", "Al2–O7 2.055 → 1.892", "O9–Al1 1.985 → 2.140"], "columns": "atom | place at x = 0, in Å from the defect's middle | move to x = 1, in Å | moments at x = 0 and 1, in μB | Bader charges likewise", "nearest_atoms": ["Mg1 | 0.00 0.00 -1.07 | 0.04 0.00 0.07 | 0.00 0.00 | 1.72 1.73", "Cu1 | 0.00 0.00 1.07 | -0.26 0.00 0.13 | 0.00 0.23 | 0.56 0.09", "O1 | 0.80 -1.30 -2.28 | 0.00 0.00 0.01 | 0.00 0.00 | -1.72 -1.72", "O2 | 0.73 1.34 -2.28 | 0.01 -0.01 0.01 | 0.00 0.00 | -1.72 -1.72", "O3 | -1.52 -0.04 -2.28 | 0.02 0.01 0.01 | 0.00 0.00 | -1.72 -1.72", "O4 | -0.98 -1.49 0.01 | 0.00 -0.01 -0.01 | 0.00 0.01 | -1.67 -1.67", "O5 | -0.80 1.59 0.01 | -0.01 0.00 0.00 | 0.00 0.01 | -1.67 -1.68", "O6 | 1.78 -0.11 0.01 | -0.01 -0.01 0.02 | 0.00 0.01 | -1.67 -1.70", "O7 | -1.71 0.08 2.25 | -0.35 0.02 -0.07 | 0.00 0.12 | -1.68 -1.67", "O8 | 0.78 -1.52 2.25 | 0.11 -0.18 -0.01 | 0.00 0.10 | -1.68 -1.71", "O9 | 0.93 1.44 2.25 | 0.16 0.15 -0.02 | 0.00 0.10 | -1.68 -1.72", "Al1 | 0.00 0.00 3.26 | 0.13 -0.01 0.03 | 0.00 0.21 | 2.57 2.38", "Al2 | -2.42 1.41 0.85 | -0.06 -0.02 0.01 | 0.00 0.01 | 2.59 2.58"]}, "curves_in_HSE06": {"columns": "x | Q in u½Å | the cell's energy in eV above its own minimum, of Mg_Al–Cu_i(0) | of Mg_Al–Cu_i(-1). Brackets mark a point that the curve leaves out, as one charge's electrons are changing their state there or before it, and a dash one that wasn't obtained.", "points": ["-0.93 | -3.14 | 2.660 | (3.074)", "-0.73 | -2.45 | 1.448 | (1.872)", "-0.51 | -1.72 | 0.639 | (1.067)", "-0.28 | -0.94 | 0.172 | (0.597)", "0.00 | 0.00 | 0.000 | (0.391)", "0.25 | 0.84 | 0.116 | (0.380)", "0.50 | 1.68 | 0.440 | (0.291)", "0.75 | 2.52 | 0.949 | 0.093", "1.00 | 3.36 | 1.633 | 0.000", "1.32 | 4.44 | 2.754 | 0.174", "1.59 | 5.34 | 3.918 | 0.605", "1.89 | 6.35 | 5.452 | 1.399", "2.21 | 7.43 | 7.343 | 2.596"]}, "host_crystal": {"primitive_cell_Å": ["-4.7596 0.0000 0.0000", "2.3798 -4.1219 0.0000", "-2.3798 1.3740 4.3321"], "supercell_matrix": [[-2, -3, -1], [0, 2, -1], [3, 0, -1]], "nearest_image_Å": 12.7, "means_over_directions_in_r²SCAN": {"optical_permittivity": 3.1, "static_permittivity": 10.1, "mean_longitudinal_optical_phonon_meV": 108}, "masses_of_one_band_and_valley_in_HSE06": {"electron": {"density_of_states": 0.38, "harmonic_mean": 0.38}, "hole": {"density_of_states": 2.1, "harmonic_mean": 0.9}}}, "notes_on_the_results": {"notes_with_values_in_HSE06_unless_they_name_another_method": ["This Mg_Al–Cu_i(-1) lies 0.13 eV above the lowest that was found at that charge, which is no longer the defect as it's named. The level between the two charges' lowest states is at 8.00 eV from the valence band's edge.", "Mg_Al–Cu_i(-1) is never the lowest charge among the forms that keep its name (a negative U), by at least 0.53 eV: 0 and -2 are equal at 7.60 eV from the valence band's edge.", "In HSE06 and r²SCAN the level lies outside the gap, so one of the two charges would give up its carrier to a band.", "In DD-r²SCAN and HISS an atom ended over 0.25 Å from its start, so the values are for another structure than HSE06's."]}, "run_times": ["HSE06 relaxation and search for lower electronic states in our DFT code, 4 runs (191 atoms): 23 to 55 s each on one H100.", "HSE06 in our DFT code: both charges' relaxations, the points of both curves, and the searches for lower electronic states (191 atoms): 180 s on one H100.", "HSE06 relaxation of the perfect supercell, and band edges in the primitive cell, in our DFT code (190 atoms): 22 s on one H200.", "HSE06 electron–phonon couplings with the band edges in our DFT code (191 atoms): 79 s on one H100.", "DD-r²SCAN in our DFT code: both charges' relaxations, the points of both curves, and the searches for lower electronic states (191 atoms): 225 s on one H100.", "DD-r²SCAN relaxation of the perfect supercell, and band edges in the primitive cell, in our DFT code (190 atoms): 14 s on one H200.", "HISS in our DFT code: both charges' relaxations, the points of both curves, and the searches for lower electronic states (191 atoms): 328 s on one H100.", "HISS relaxation of the perfect supercell, and band edges in the primitive cell, in our DFT code (190 atoms): 28 s on one H200.", "r²SCAN in our DFT code: both charges' relaxations, the points of both curves, and the searches for lower electronic states (191 atoms): 599 s on 32 vCPUs (Intel Xeon 6975P-C).", "r²SCAN relaxation of the perfect supercell, and band edges in the primitive cell, in our DFT code (190 atoms): 12 s on 32 vCPUs (AMD EPYC)."]}